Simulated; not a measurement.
{"formula": "MgCd4O5", "space_group": "I-4", "property": "vacancy", "of": {"defect": "Cd vacancy", "charge": 0}, "method": {"name": "r²SCAN supercell, relaxed in a fixed cell", "program": "dft", "known_error": "In 25 pure metals the vacancy's energy was 0.3 eV from the measured one on average and up to 1.1 eV off, and five vacancies other than O's in compounds with a gap were 0.2 to 1.1 eV too low; no alloy or metallic compound was checked, and of magnetic compounds only two oxides, whose O vacancies were 0.3 and 0.9 eV too high."}, "notes": ["It is in a supercell of 80 atoms that repeats every 11.1 Å.", "In the compound the chemical potential of Cd is at most its element's, and wherever it is lower, the vacancy costs less by as much.", "Only the neutral defect was calculated, though in a crystal with a gap a charged one may cost less.", "The remaining notes are on the crystal's structure and ground state.", "Another structure of this formula, one from Alexandria in space group I4/m, lies 56 meV per atom below the crystal.", "The gap of an oxide of Zn, Cd, In or tetravalent Sn in r²SCAN is often half the real one."], "caution": "Some of these results are doubtful; see the notes after them.", "values": {"formation_energy_with_its_atom_put_in_its_element_eV": 5.83, "the_same_with_no_atom_moved_eV": 6.16, "element_as": "hcp Cd (space group P6_3/mmc)", "change_of_net_moment_muB": 2.0}, "structure": {"cell": {"a": 7.83, "c": 4.981}, "sites": [["Mg", "2a", 0, 0, 0], ["Cd", "8g", 0.1029, 0.2948, 0.5019], ["O", "2c", 0, 0.5, 0.25], ["O", "8g", 0.0898, 0.8146, 0.7725]], "relaxed_in": "r²SCAN", "starting_structure": "a calculated one, made by putting other elements into a structure from the Materials Project or the Crystallography Open Database and relaxing it with the learned potential PET-OMat"}, "ground_state": {"method": "r²SCAN", "program": "dft", "energy_above_hull_meV_per_atom": 102, "magnetic_order": "none"}, "notes_on_the_results": {"notes": ["Relaxing moves the nearest atoms: 4 O by 0.24 Å outwards on average.", "The crystal's gap in r²SCAN is 0.68 eV, and the vacancy leaves 1.0 electrons in it, about 0.1 eV above the valence band, and 2.0 empty states in it, about 0.2 eV above the valence band.", "Many real oxides, nitrides and halides trap a hole on one or two anions beside a cation's vacancy, and a functional without exact exchange tends to spread it. So such a vacancy's empty levels may lie much deeper in the gap, and nothing here shows that it is a shallow acceptor.", "A learned potential (PET-OMat) gave DFT its first guess, and found no other low minimum by pushing the atoms around this vacancy. Four further starting structures for DFT had a new bond between two of the vacancy's anions. Those gave no clearly lower form. Also relaxed: the same site from a starting structure with bonded anions, 0.41 eV higher (its largest move is O's 1.44 Å, its shortest new contact is O–O at 1.50 Å and its highest filled level lies about 0.4 eV above the valence band); the same site from a starting structure with bonded anions, 0.48 eV higher (its largest move is O's 1.43 Å, its shortest new contact is O–O at 1.50 Å and its highest filled level lies about 0.4 eV above the valence band); the same site from a starting structure with bonded anions, 0.80 eV higher (its largest move is O's 1.13 Å, its shortest new contact is O–O at 1.50 Å and its highest filled level lies about 0.6 eV above the valence band); the same site from a starting structure with bonded anions, 0.89 eV higher."]}, "run_times": {"this_property": ["The learned potential PET-OMat, relaxations of a supercell with a vacancy (79 atoms, 1 defect position): 35 s on 16 vCPUs (Intel Xeon).", "r²SCAN relaxation in a fixed cell, 7 runs (2×2×2 k-mesh): from 41 s (79 atoms, 8 steps) to 3.2 min (79 atoms, 9 steps) on 16 vCPUs, summing to 11 min.", "r²SCAN single point, 14 runs (79 atoms, spin-polarised): from 35 s to 2.9 min (both of those: 2×2×2 k-mesh) on 16 vCPUs, summing to 23 min.", "r²SCAN single point (10 atoms, 64 k-points): 15 s on 4 vCPUs (Intel Xeon 6975P-C).", "Together these used 9.4 vCPU-hours.", "Its runs, timed or not, include those on the perfect crystal, but not any shared ones behind its element's energy."]}}